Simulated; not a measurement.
{"formula": "CrWMoO6", "space_group": "P-31c", "property": "relaxed structure and formation energy", "method": {"name": "r²SCAN+U (U = 1 eV on Cr, 3 eV on W and 2.7 eV on Mo)", "program": "dft", "known_error": "On oxides and halides with a U in our tests, it missed measured formation enthalpies by 0.03 eV per atom and volumes by 1% on average. Its competing phases and elements may have used any of our builds. Put on one zero, their energies agreed within 0.13 meV per atom in nine of ten, but about one magnetic run in fifty ended in another state."}, "notes": ["A learned potential took the relaxation's first steps, and DFT finished it. No distortion of lower symmetry was looked for, except any that an order of spins or orbitals brings, so the crystal may be unstable against one.", "The values with spin–orbit coupling rest on a further run, with no atom moved and the spins started along c. All the others leave it out.", "The energies of the metals with a U, and of O₂, F₂ and Cl₂, each have a shift that is fitted to measured formation enthalpies.", "Through its 6 O, Cr shares edges with 3 W, and corners with 6 Mo. Through its 6 O, W shares edges with 3 Cr, and corners with 6 Mo. Through its 6 O, Mo shares corners with 6 Cr and 6 W.", "The formation energy is relative to Cr's fitted energy, W's fitted energy, Mo's fitted energy and O₂'s fitted energy.", "Our list of phases has no other structure of this formula, so none was compared.", "The formation energy isn't corrected for spin–orbit coupling.", "The gap in r²SCAN+U may be too narrow, but a U on Mo or W can also open a gap in a crystal that is really a metal.", "r²SCAN+U can choose the wrong magnetic order, or give one to a crystal that really has none."], "caution": "Some of these results are doubtful; see the notes after them.", "values": {"formation_energy_eV_per_atom": -2.19, "energy_above_hull_meV_per_atom": 20, "band_gap_eV": 1.88, "gap_is_direct": false, "least_direct_gap_eV": 1.91, "density_g_per_cm3": 7.11, "volume_Å3_per_atom": 11.1, "magnetic_order": "ferromagnetic", "kind_of_order_is_decided_in_this_method": true, "net_moment_μB_per_formula_unit": 6.0, "band_gap_with_spin_orbit_eV": 1.81, "dimensions_of_bonding": 3, "is_polar": false, "nearest_neighbours_Å": {"W–O": 1.92, "Cr–O": 1.98, "Mo–O": 2.14}, "neighbours": {"Cr": "6 O at 1.98 Å [CrO₆ octahedron, angles 82 to 95°]", "W": "6 O at 1.92 Å [WO₆ octahedron, angles 85 to 93°]", "Mo": "6 O at 2.14 Å [MoO₆ octahedron]", "O": "1 W at 1.92 Å, 1 Cr at 1.98 Å and 1 Mo at 2.14 Å"}, "shortest_distances_of_other_pairs_Å": {"Cr–W": 2.91, "Cr–Mo": 3.69, "W–Mo": 3.69}, "lowest_mixture_of_other_formulas": [{"formula": "Cr2WO6", "space_group": "P4_2/mnm", "share_of_atoms": 0.5, "formation_energy_eV_per_atom": -2.315, "structure_is_from": "the Materials Project"}, {"formula": "WMo2O6", "space_group": "P4_2/mnm", "share_of_atoms": 0.5, "formation_energy_eV_per_atom": -2.104, "structure_is_by_analogy": true}], "energy_above_that_mixture_meV_per_atom": 20}, "structure": {"cell": {"a": 5.044, "c": 9.071}, "sites": [["Cr", "2c", "1/3", "2/3", 0.25], ["W", "2d", "2/3", "1/3", 0.25], ["Mo", "2b", 0, 0, 0], ["O", "12i", 0.0099, 0.3532, 0.6341]], "relaxed_in": "r²SCAN+U (U = 1 eV on Cr, 3 eV on W and 2.7 eV on Mo)", "before_relaxation": {"source": "a calculated one from the Alexandria database", "space_group": "P-31c", "cell": {"a": 5.136, "c": 9.251}, "sites": [["Cr", "2c", "1/3", "2/3", 0.25], ["W", "2d", "2/3", "1/3", 0.25], ["Mo", "2b", 0, 0, 0], ["O", "12i", 0.0105, 0.3539, 0.6343]]}}, "notes_on_the_results": {"notes": ["The hull is built from a list of measured and predicted phases of these elements, in the same method. Most of those were relaxed by a learned potential and then loosely by DFT, which in a few left the potential's cell as it was. Where a further search of such a phase's structure and magnetic order ended lower and lowers the hull, that result counts.", "The gap depends on the magnetic order: on the k-points of the final runs in r²SCAN+U, an order with opposed spins at +6.1 meV per Cr or Mo atom has a gap about 0.3 eV wider than the given order's.", "Occupations of the d shells' natural orbitals, out of 1 for each spin, with U = 1 eV on Cr and 2.7 eV on Mo and 3 eV on W: Cr, majority 0.98 × 2, 0.97, 0.32 × 2 and minority 0.23 × 2, 0.09 × 2, 0.08; W, majority 0.40 × 2, 0.39, 0.36 × 2 and minority 0.39 × 2, 0.30 × 3; Mo, majority 0.97 × 2, 0.96, 0.29 × 2 and minority 0.23 × 2, 0.09, 0.08 × 2.", "The band gap is indirect, from M to a point near k = (0.38, −0.18, 0.48). Both edges of the gap belong to the majority spin. The least direct gap within one spin lies at M. Here k is in the reciprocal axes of the conventional cell."]}, "run_times": {"relaxation_and_ground_state": ["The learned potential PET-OMat, first guess at the structure, which DFT may not use (18 atoms): 13 s on 4 vCPUs (AMD EPYC).", "r²SCAN+U single point, 6 runs (18 atoms, 48 k-points, spin-polarised): from 10 s to 14 s (both of those: light settings) on 4 vCPUs (AMD EPYC), summing to 70 s.", "r²SCAN+U single point, 5 runs (spin-polarised): from 11 s (36 atoms, 24 k-points, light settings) to 28 s (18 atoms, 256 k-points) on 16 vCPUs (AMD EPYC), summing to 79 s.", "r²SCAN+U relaxation (18 atoms, 48 k-points, spin-polarised, 7 steps): 13 s on 16 vCPUs (AMD EPYC).", "r²SCAN+U single point (18 atoms, 48 k-points, light settings): 10 s on 4 vCPUs (AMD EPYC).", "r²SCAN+U single point with band energies, 3 runs (18 atoms, 256 k-points, spin-polarised): from 17 s (bands at 42 k-points) to 20 s (bands at 52 k-points) on 16 vCPUs (AMD EPYC), summing to 56 s.", "r²SCAN+U single point with band energies (18 atoms, 48 k-points, bands at 17 k-points, spin-polarised): 16 s on 4 vCPUs (AMD EPYC).", "r²SCAN+U+SOC single point with band energies (18 atoms, 48 k-points, bands at 17 k-points): 47 s on 16 vCPUs (AMD EPYC).", "Together these used 59 vCPU-minutes."]}}